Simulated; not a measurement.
{"formula": "Ba2FeO3F", "space_group": "P4/nmm", "property": "band gap", "method": {"name": "HSE06, without phonons or spin–orbit coupling", "program": "dft", "known_error": "In our tests on 44 magnetic insulators of 3d metals, HSE06 missed the measured gap, mostly an edge of absorption, by 0.7 eV on average, and was usually too wide."}, "notes": ["Whether the gap is direct is judged in the zone of the magnetic cell, which is twice as large as the crystal's primitive cell and folds its bands.", "Excitations within a partly filled d shell can absorb light far below this gap.", "The remaining notes are on the crystal's structure and ground state.", "r²SCAN+U can choose the wrong magnetic order, or give one to a crystal that really has none."], "structure": {"origin_choice": 2, "cell": {"a": 3.977, "c": 14.068}, "sites": [["Ba", "2c", 0.25, 0.25, 0.1044], ["Ba", "2c", 0.25, 0.25, 0.3773], ["Fe", "2c", 0.25, 0.25, 0.7738], ["O", "2c", 0.25, 0.25, 0.9098], ["O", "4f", 0.75, 0.25, 0.25], ["F", "2c", 0.25, 0.25, 0.572]], "relaxed_in": "r²SCAN+U (U = 2.5 eV on Fe)", "starting_structure": "a calculated one from the Open Quantum Materials Database"}, "values": {"band_gap_eV": 3.81, "gap_type": "indirect, but nearly direct", "least_direct_gap_eV": 3.83, "sizes_of_the_largest_moments_within_atomic_spheres_μB": {"Fe": 3.83, "O": 0.2}}, "ground_state": {"method": "r²SCAN+U", "program": "dft", "energy_above_hull_meV_per_atom": 0, "band_gap_eV": 2.8, "magnetic_order": "antiferromagnetic"}, "run_times": {"this_property": ["HSE06 single point with band energies (28 atoms, 16 k-points, bands at 6 k-points, spin-polarised): 94 s on 16 vCPUs (AMD EPYC)."]}}